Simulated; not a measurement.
{"formula": "Ag2FeScO4", "space_group": "P-3m1", "property": "magnetocrystalline anisotropy and orbital moments", "method": {"name": "r²SCAN with spin–orbit coupling, in the projected form, by second variation", "program": "dft", "known_error": "On insulators with first-row d³ or high-spin d⁵ ions in our tests, it missed the measured anisotropy by up to 0.35 meV per magnetic atom. On eight of those in the DFT code, second variation missed by up to 0.13 meV, which was half of that crystal's measured value, and gave the wrong sign for one with a tiny anisotropy. r²SCAN has no unique form for spins that can tilt. On 60 random magnets with small cells, in the DFT code but with older PAW data and coarser k-meshes, the spin–orbit part in its multicollinear form, which we trust less, differed from the projected form's by a median of 21%, and had the other sign for 6. In the projected form, second variation came within 10% of self-consistent runs for 56 of the 58 of those that had both."}, "notes": ["These values belong to the calculated collinear order, which may well not be the real one, and another order would have others.", "The anisotropy is for 0 K, and includes the dipolar energy. We haven't tested the orbital moments against measurements.", "An element's sites are numbered as they come in the structure.", "The remaining notes are on the crystal's structure and ground state.", "In our tests on oxides, the gap in r²SCAN with a U missed measured ones by 0.5 eV on average, and was about as often too wide as too narrow.", "r²SCAN+U can choose the wrong magnetic order, or give one to a crystal that really has none."], "caution": "The crystal's structure or ground state is in some doubt; see the notes after the results.", "structure": {"cell": {"a": 3.129, "c": 12.405}, "sites": [["Ag", "2d", "1/3", "2/3", 0.2472], ["Fe", "1a", 0, 0, 0], ["Sc", "1b", 0, 0, 0.5], ["O", "2d", "1/3", "2/3", 0.0793], ["O", "2d", "1/3", "2/3", 0.4149]], "relaxed_in": "r²SCAN+U (U = 2.5 eV on Fe)", "starting_structure": "a calculated one from the Open Quantum Materials Database"}, "values": {"anisotropy_constant_MJ_per_m3": 0.34, "anisotropy_energy_meV_per_magnetic_atom": 0.22, "easy_axis": "[0.08 0.16 1]", "hard_axis": "a", "direction_is_clear_of_the_known_error": false, "orbital_moments_μB": {"spins along [0.08 0.16 1]": {"Fe": 0.02}, "spins along [0.50 1 −0.01]": {"Fe": 0.016}}}, "ground_state": {"method": "r²SCAN+U", "program": "dft", "energy_above_hull_meV_per_atom": 13, "magnetic_order": "antiferromagnetic"}, "notes_on_the_results": {"notes": ["In the calculated order, spins are opposed in 2/3 of the Fe–Fe pairs at 3.13 Å. The real crystal's pattern can be another.", "Spin–orbit coupling is added to the collinear state by second variation. In r²SCAN the spin moments within atomic spheres are Fe ±3.92, O1 ±0.10 μB. This calculation leaves out the U, so its moments and gap differ from the ground state's. Without spin–orbit coupling, and on a rough k-mesh, the gap is about 1.3 eV.", "The easiest direction comes out as [0.08 0.16 1]. Spins along [0.50 1 −0.01] cost 0.224 meV per magnetic atom more, and along a, the hardest, 0.314. The barrier between the first two is K = 0.341 MJ/m³. In our tests on insulators semilocal functionals have missed by as much as this K, so which direction is easiest is in some doubt. The order has less symmetry than the crystal, and this is for the domain whose spins are reversed by the shortest step along [110] and kept by that along a.", "In meV per magnetic atom, the energy along [0.50 1 −0.01] less that along [0.08 0.16 1] is made of +0.241 from spin–orbit coupling in second variation and −0.017 from the dipolar fields between the atoms (without a sample's shape). Half the change in each element's spin–orbit energy is Ag +0.118, Fe +0.104, Sc +0.000, O +0.018. That splits what two elements cause together equally between them, and would add up to the first part if second order were exact.", "Orbital moments are means over a site's atoms, projected on orthogonalised (Löwdin) atomic orbitals, in second variation, and positive where parallel to the atom's spin.", "The dipolar part is summed over the spin density of the run without spin–orbit coupling. It leaves out each atom's field on itself, taking an atom to be all the points that lie nearest to it. With touching spheres as the atoms, it would be −0.009 meV per magnetic atom, in place of −0.017.", "In its projected form, r²SCAN sees the spin density only along the direction that is being tested, so a tilt of the spins away from that direction has no exchange field.", "The finest k-mesh has 200 points, with a smearing of 0.05 eV. The directions are compared by their free energies at that smearing. The PAW data and the cutoff, of 594 eV, are the defaults of the DFT code.", "The remaining notes are on the crystal's structure and ground state.", "In its magnetic order, a distortion shifts atoms by up to 0.01 Å, which is averaged out in the structure that is given."]}, "run_times": {"this_property": ["r²SCAN single point (32 atoms, 25 k-points, spin-polarised): 36 s on 8 vCPUs (Intel Xeon).", "NumPy and SciPy, dipolar sum over the spin density: 31 s on 8 vCPUs (Intel Xeon).", "r²SCAN single point with force-theorem magnetic anisotropy, continued from the converged state, 2 runs (32 atoms, 25 k-points, spin-polarised): 2.8 min and 8.0 min (200-point k-mesh for the non-self-consistent bands) on 8 vCPUs (Intel Xeon).", "Together these used 95 vCPU-minutes."]}}